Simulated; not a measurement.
{"formula": "Y3NpPu2N6", "space_group": "C2/m", "property": "plasma frequency and Fermi velocity", "method": {"name": "r²SCAN", "program": "The DFT code and BoltzTraP2 26.3.1", "known_error": "In our tests on 28 metals, its plasma frequencies missed the measured ones by 13% in the median and were mostly too high, most of all in the magnets Fe and FeSn, at 1.7 and 2.6 times the measured."}, "notes": ["BoltzTraP2 interpolated the bands from 488 irreducible k-points. The sums over the Fermi surface are at 300 K, without spin–orbit coupling. The plasma frequency is Drude's, unscreened. All electrons are taken to have one mean free path λ, which isn't calculated. Correlations that make electrons heavier are left out.", "In reality an actinide's 5f bands are much changed by spin–orbit coupling and by correlation, which are left out, so these figures are only a rough guide wherever those bands reach the Fermi level.", "These are the figures of the magnetic order that is given, and can change much with that order.", "The remaining notes are on the crystal's structure and ground state.", "A partly filled 5f shell has several states in r²SCAN, and a calculation can end in one that is up to 0.1 eV per atom above the lowest, with another gap and another ranking of the magnetic orders. In our tests, r²SCAN's volumes for metals with moments on uranium, plutonium or americium ran from 6% too small to 15% too large.", "The ground state's moments on neptunium and plutonium are the spins alone, without the orbital moments that spin–orbit coupling brings. The real moments on neptunium and plutonium, and their order, may be quite different, and in many such metals they vanish.", "DFT can miss strong correlation in the 5f bands of neptunium and plutonium, so the real states at the Fermi level may be quite different.", "r²SCAN can give a metal moments that are too large, or that the real one lacks, and can choose the wrong order."], "structure": {"cell": {"a": 6.022, "b": 10.431, "c": 6.052, "beta": 109.35}, "sites": [["Y", "2a", 0, 0, 0], ["Y", "4g", 0, 0.3319, 0], ["Np", "2d", 0, 0.5, 0.5], ["Pu", "4h", 0, 0.1665, 0.5], ["N", "4i", 0.2526, 0, 0.7484], ["N", "8j", 0.2484, 0.3348, 0.7496]], "relaxed_in": "r²SCAN", "starting_structure": "a calculated one from the Alexandria database"}, "values": {"plasma_frequency_eV": 0.85, "rms_fermi_velocity_1e5_m_per_s": 1.42, "resistivity_times_mean_free_path_1e-16_ohm_m2": 143, "lowest_plasma_frequency_eV": 0.62, "highest_plasma_frequency_eV": 0.97, "resistivity_times_mean_free_path_along_best_axis_1e-16_ohm_m2": 109, "resistivity_times_mean_free_path_along_worst_axis_1e-16_ohm_m2": 328}, "ground_state": {"method": "r²SCAN", "program": "dft", "energy_above_hull_meV_per_atom": 7, "magnetic_order": "antiferromagnetic"}, "notes_on_the_results": {"notes": ["The plasma frequency is 0.97 eV at 9° from a, 0.91 along b and 0.62 at 9° from the normal to the ab plane, with a root mean square of 0.85. On their own k-mesh, these sums have 0.21 states per eV and atom at the Fermi level.", "The resistivity times λ is 109 × 10⁻¹⁶ Ω m² at 5° from a, 114 along b and 328 at 5° from the normal to the ab plane, with a harmonic mean of 143."]}, "run_times": {"this_property": ["r²SCAN single point with band energies, 6 runs (24 atoms, 256 k-points, spin-polarised): from 1.8 min (bands at 78 k-points) to 5.8 min (bands at 320 k-points) on 16 vCPUs, summing to 21 min.", "BoltzTraP2, band interpolation and Boltzmann transport, 3 runs (24 atoms, 14 bands): from 6 s (78 irreducible k-points) to 7 s (190 irreducible k-points) on 4 vCPUs (AMD EPYC), summing to 19 s.", "Together these used 5.7 vCPU-hours."]}}